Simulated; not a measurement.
{"formula": "CsK4Cl5", "space_group": "Immm", "property": "Bader charges", "method": {"name": "r²SCAN+rVV10, with Bader's analysis of the density", "program": "our DFT code", "known_error": "In our tests on over 100 crystals, our DFT code's and VASP's mean charges of an element differed by 0.01 e in the median, and by about 0.3 e at most, in perchlorates, where our DFT code's match a calculation with all the electrons."}, "notes": ["A Bader charge is not an oxidation state: in a salt it's usually smaller, and in an alloy it also counts how the atoms share the space.", "Our own script averages the atoms' charges, and gives any maximum of the density on a bond between two like atoms of a non-metal or metalloid to those atoms.", "The remaining notes are on the crystal's structure and ground state.", "The gap of a halide in r²SCAN+rVV10 is typically 25 to 35% too narrow, by our tests."], "values": {"mean_charges_e": {"Cs": 0.84, "K": 0.86, "Cl": -0.85}, "mean_basin_volumes_Å3": {"Cs": 37.3, "K": 22.0, "Cl": 39.8}}, "structure": {"cell": {"a": 4.476, "b": 6.444, "c": 22.667}, "sites": [["Cs", "2a", 0, 0, 0], ["K", "4i", 0, 0, 0.2058], ["K", "4i", 0, 0, 0.3977], ["Cl", "2d", 0.5, 0, 0.5], ["Cl", "4j", 0.5, 0, 0.1124], ["Cl", "4j", 0.5, 0, 0.3022]], "relaxed_in": "r²SCAN+rVV10", "starting_structure": "a calculated one from the Alexandria database"}, "ground_state": {"method": "r²SCAN+rVV10", "program": "our DFT code", "energy_above_hull_meV_per_atom": 27, "magnetic_order": "none"}, "run_times": {"this_property": ["Our DFT code, r²SCAN+rVV10 single point with Bader charges (10 atoms, 120 k-points): 27 s on 4 vCPUs (Intel Xeon)."]}}